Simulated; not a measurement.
{"formula": "Au5InSb", "space_group": "P4/mmm", "property": "electric field gradients and quadrupole couplings", "method": {"name": "r²SCAN", "program": "dft", "known_error": "These runs use's own PAW data, which differ from the ground state's."}, "notes": ["The gradients are for atoms at rest. Vzz is the tensor's principal value of largest size. A coupling is the size of eQVzz/h, for the isotope's tabulated quadrupole moment Q (Stone, IAEA, INDC(NDS)-0833, 2021). A site's number counts its element's sites in the structure's order.", "Spin–orbit coupling is left out, which can move the gradients at and beside Au, In and Sb. In our tests it moved some heavy elements' by next to nothing, and Bi's in Bi₂Se₃ by over half."], "caution": "Some of these results are doubtful; see the notes after them.", "structure": {"cell": {"a": 4.138, "c": 8.304}, "sites": [["Au", "1a", 0, 0, 0], ["Au", "4i", 0, 0.5, 0.2573], ["In", "1c", 0.5, 0.5, 0], ["Sb", "1b", 0, 0, 0.5]], "relaxed_in": "r²SCAN", "starting_structure": "a calculated one from the Alexandria database"}, "values": {"sites": {"Au1": {"Vzz_1e21_V_per_m2": -6.68, "asymmetry": 0.0, "Vzz_axis": "along c", "isotope": "197Au", "quadrupole_coupling_size_MHz": 88.4, "highest_NQR_line_MHz": 44.2}, "Au2": {"Vzz_1e21_V_per_m2": 5.71, "asymmetry": 0.44, "Vzz_axis": "along c", "isotope": "197Au", "quadrupole_coupling_size_MHz": 75.5, "highest_NQR_line_MHz": 39.0}, "In": {"Vzz_1e21_V_per_m2": 0.55, "asymmetry": 0.0, "isotope": "115In", "quadrupole_coupling_size_MHz": 10.2, "highest_NQR_line_MHz": 1.7}, "Sb": {"Vzz_1e21_V_per_m2": 8.77, "asymmetry": 0.0, "isotope": "121Sb", "quadrupole_coupling_size_MHz": 115, "highest_NQR_line_MHz": 34.5}}}, "ground_state": {"method": "r²SCAN", "program": "dft", "energy_above_hull_meV_per_atom": 70, "magnetic_order": "none"}, "notes_on_the_results": {"notes": ["By Löwdin's projections in the DFT code, Au1's d orbitals hold 9.72 electrons, and dxy + dx²−y² − (dxz + dyz)/2 − dz² is −0.04, with z along the axis of Vzz; Au2's d orbitals hold 9.71 electrons, and dxy + dx²−y² − (dxz + dyz)/2 − dz² is +0.02, with z along the axis of Vzz. These counts move charge from anions to cations, so they compare only between sites with like neighbours, and to about 0.03 electron. A positive imbalance makes Vzz more positive, but uneven p orbitals, which aren't counted, often outweigh it.", "The gradient at Au1 and Au2 is less sure than the known error says. Those of linear gold(I) were 11 to 38% too small, and those of square-planar gold(III) up to 1.9 mm/s off, most of all where the measured one is near zero.", "At In and Sb, a coarser mesh of k-points may change the gradient by up to a quarter, or by 0.04 × 10²¹ V/m² where it is small."]}, "run_times": {"this_property": ["r²SCAN single point with electric field gradients (7 atoms, 2,744 k-points): 82 s on 4 vCPUs (Intel Xeon).", "r²SCAN single point with electric field gradients on a coarser k-mesh as a check (7 atoms, 1,280 k-points): 39 s on 4 vCPUs (Intel Xeon).", "r²SCAN single point (7 atoms, 576 k-points): 19 s on 4 vCPUs (AMD EPYC).", "Together these used 9.3 vCPU-minutes."]}}